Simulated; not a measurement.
{"material": "amorphous SiO₂/largely crystalline HfO₂ with an oxide layer of Ta", "family": "dipole layers between amorphous silica and largely crystalline hafnia", "design": {"dopant": "Ta", "codopant": null, "share": 50}, "added_cations_1e14_per_cm2": {"Ta": 7.26}, "method": "Learned potentials made this structure. NEP89 quenched the two films, and PET-MAD relaxed them, and then, with every mass set to 25 u, melted the middle of the stack at 5000 K, held it at 3200 K for 4.5 ps, cooled it to 1400 K in 9 ps and then to 100 K, and relaxed it. r²SCAN at 500 eV (PAW, Γ point, dipole correction) then relaxed it for up to 12 steps, towards 0.12 eV/Å. Atoms tagged 0 stayed where the potentials put them, and those tagged 2 moved as one body. The undoped stacks' and crystalline oxides' values were calculated beforehand in the DFT code, with the same PAW files. A threshold shift is the vacuum step of a blank, which is the same stack with a layer of HfO₂, less this stack's.", "check_against_measurements": "This method missed its check: for six elements, differences between mean shifts were 0.32 V off, where 0.25 was allowed and predicting no change gives 0.44. That supports a large change's direction, and not its size. The other quantities are unchecked.", "limits": "There is no silicon channel, gate metal or fixed charge, and the layer was put at the interface by hand. The potentials have no explicit long-range electrostatics. PET-MAD's energies favour large dipoles more than r²SCAN's do, so it probably exaggerates differences between layers. The slab's free faces can set its gap. The melt's height is fixed by an assumed volume for each oxide, which the added thickness mostly repeats.", "note": "This is one small glass. Its step scatters from glass to glass by 0.6 to 1.2 V, depending on the layer, so only the mean of many is a prediction. A state's shares are as the DFT code divides it among the atoms, and another division would give other shares.", "zero_of_the_shifts": "The blank only adds HfO₂ to HfO₂, which should shift nothing, yet its vacuum step lies 0.26 ± 0.05 V from that of the stack with no layer, for an unknown cause. So the zero of these shifts is unsure by about that much, and those from the blank were mostly more negative than the measured ones. This layer's mean shift is negative from the blank and positive from the stack with no layer, so the calculation doesn't show which way it moves a threshold.", "threshold_shift_of_all_cells_V": {"mean": -0.119, "standard_error": 0.067, "cells": 127, "mean_from_the_stack_with_no_layer": 0.142}, "r2SCAN": {"vacuum_step_hafnia_less_silica_eV": -1.271, "slab_gap_eV": 3.424, "highest_filled_state_shares": {"O": 0.95, "Si": 0.0, "Hf": 0.04, "Ta": 0.01}, "lowest_empty_state_shares": {"O": 0.35, "Si": 0.0, "Hf": 0.05, "Ta": 0.59}, "threshold_shift_V": -0.558, "largest_force_left_eV_per_angstrom": 0.079, "dopants": {"Ta": {"effective_coordination_number": 5.01, "oxygen_bond_angstrom": 1.929, "share_of_its_oxygens_on_Si": 0.07, "share_of_its_oxygens_on_Hf": 0.63}}, "Si_O_Si_bridges": 46, "oxygens_on_one_Si": 4, "O_O_bonds": 0}, "structure_from_the_learned_potentials": {"cell_angstrom": [10.5, 10.5, 30.0], "elements": "O O Si O O Si O O O O Si Si O Si O O Si Si Si O Si O O O Si Si O O O O Si Si O O O O Si O O O O O Si O Si Si O Si O O O O Si O O O O O O O O Si O Si Si Si O O Si O O O O O Hf O O O O O O Hf Hf Hf Hf O Hf Hf O O O O O O O Hf O Hf O O O O O O Hf O Hf Hf O O Hf O Hf O O O O O Hf Hf Hf O O Hf O O O Hf O O O Hf Hf O O Hf O O O O Hf Hf O O O O O O Ta O Ta O O O Ta O O O Ta O O O O Ta O O O Ta Ta Ta O O", "tags": "1001110011011110011100101001010001101000000101000011000101100111111101012112212121111221111122222121122112221122212211111111222211122122121122221111111111111111111111111111", "positions_angstrom": [[9.654, 7.409, 11.859], [4.109, 6.675, 7.513], [1.584, 4.051, 8.037], [9.266, 9.886, 12.286], [7.865, 5.724, 10.837], [0.844, 3.785, 10.998], [2.352, 7.379, 5.76], [8.678, 5.124, 7.654], [3.799, 2.384, 10.12], [8.545, 3.491, 9.685], [1.629, 8.667, 6.481], [9.098, 5.907, 11.867], [1.334, 8.78, 12.614], [1.738, 9.169, 9.562], [6.555, 10.127, 12.297], [1.655, 8.47, 8.107], [7.398, 9.168, 8.57], [2.876, 8.396, 12.116], [7.915, 10.233, 11.409], [3.94, 4.245, 12.163], [3.836, 0.393, 6.338], [2.869, 3.189, 7.569], [3.387, 6.972, 12.654], [0.127, 3.354, 7.872], [4.456, 5.736, 12.655], [7.943, 5.652, 6.29], [7.91, 9.407, 5.47], [0.268, 9.151, 10.24], [6.96, 10.434, 7.649], [2.761, 8.31, 10.492], [5.672, 6.67, 7.933], [6.789, 10.482, 6.029], [5.194, 10.15, 5.788], [2.225, 0.22, 9.659], [3.904, 9.597, 12.582], [5.534, 3.272, 6.695], [10.415, 8.805, 11.782], [0.074, 8.82, 5.993], [6.182, 8.06, 8.629], [6.534, 6.389, 6.602], [7.602, 4.289, 5.417], [2.514, 9.981, 6.086], [3.943, 3.288, 6.339], [4.825, 0.017, 10.318], [9.007, 8.393, 6.195], [5.027, 0.095, 11.935], [3.984, 0.674, 7.944], [2.973, 6.073, 6.507], [8.116, 2.613, 7.32], [3.692, 1.853, 5.585], [0.007, 2.392, 10.768], [1.683, 4.216, 9.68], [9.042, 3.619, 8.168], [3.614, 4.779, 5.685], [7.008, 1.477, 5.384], [5.475, 6.173, 11.462], [8.846, 6.849, 5.643], [1.596, 3.457, 12.382], [10.322, 4.994, 11.347], [8.65, 8.45, 7.794], [5.913, 5.393, 8.901], [3.705, 0.88, 9.499], [8.064, 1.19, 10.759], [8.902, 2.53, 10.931], [4.648, 2.995, 11.398], [6.362, 5.23, 10.48], [0.382, 10.173, 15.057], [6.042, 3.661, 10.849], [7.038, 2.917, 6.154], [7.808, 9.306, 10.106], [1.665, 5.462, 7.259], [4.866, 1.668, 12.337], [0.5, 6.044, 24.609], [3.602, 3.693, 18.701], [3.0, 4.305, 20.49], [8.141, 7.786, 22.6], [5.42, 0.79, 22.796], [3.928, 0.896, 18.86], [8.185, 2.534, 24.555], [6.835, 4.114, 18.691], [0.495, 2.544, 24.614], [2.784, 0.987, 20.5], [7.719, 7.689, 20.48], [8.639, 6.413, 15.259], [2.861, 7.646, 20.443], [0.493, 9.547, 24.616], [6.893, 4.285, 24.182], [5.237, 9.739, 19.097], [9.214, 9.515, 20.83], [6.463, 3.163, 14.283], [6.473, 0.876, 18.813], [6.88, 5.961, 20.758], [8.141, 4.283, 22.597], [8.185, 9.53, 24.561], [5.42, 4.29, 22.792], [1.643, 7.796, 24.187], [0.17, 0.792, 22.798], [0.091, 2.392, 19.29], [2.89, 7.801, 22.6], [4.157, 2.572, 20.95], [9.26, 2.53, 20.946], [8.14, 0.782, 22.602], [5.42, 7.793, 22.794], [9.858, 4.43, 19.079], [2.996, 2.557, 16.891], [0.168, 7.795, 22.8], [4.305, 2.541, 23.081], [6.891, 7.786, 24.185], [9.238, 0.839, 19.006], [6.64, 9.564, 20.613], [1.641, 0.795, 24.19], [8.19, 6.03, 24.555], [9.556, 2.539, 23.084], [1.607, 2.77, 20.53], [5.744, 2.538, 24.609], [2.936, 9.546, 24.56], [10.282, 3.272, 14.648], [1.571, 5.796, 20.496], [7.911, 4.314, 20.4], [7.797, 0.853, 20.481], [5.874, 4.517, 15.661], [1.93, 4.283, 16.367], [6.751, 2.595, 20.691], [5.492, 2.7, 18.971], [2.891, 4.293, 22.596], [2.941, 6.045, 24.551], [2.938, 2.548, 24.558], [9.558, 6.039, 23.083], [9.244, 7.676, 18.929], [3.131, 0.548, 16.268], [9.366, 6.131, 20.969], [9.554, 9.542, 23.087], [6.89, 0.785, 24.187], [1.335, 6.408, 17.959], [5.747, 6.039, 24.606], [4.308, 6.042, 23.078], [6.412, 7.775, 18.84], [0.17, 4.29, 22.798], [5.075, 3.046, 16.803], [0.984, 0.341, 19.928], [1.646, 4.292, 24.185], [4.304, 9.542, 23.085], [5.743, 9.538, 24.613], [2.891, 0.799, 22.603], [1.888, 5.615, 14.27], [3.993, 6.085, 16.674], [3.807, 9.581, 20.831], [3.882, 7.983, 18.769], [9.059, 10.007, 15.466], [5.081, 5.517, 14.12], [0.075, 6.246, 19.388], [4.036, 6.037, 20.942], [9.147, 9.672, 17.232], [1.236, 2.098, 17.732], [1.551, 3.763, 14.249], [8.023, 4.437, 15.687], [2.868, 2.619, 14.813], [1.164, 9.433, 17.743], [1.964, 6.184, 16.153], [0.943, 8.163, 19.99], [8.548, 3.047, 12.428], [8.671, 5.627, 13.422], [8.344, 1.206, 14.959], [1.922, 9.719, 16.119], [10.469, 6.521, 15.831], [6.689, 6.481, 16.284], [5.279, 9.159, 16.966], [5.308, 7.385, 17.336], [10.218, 9.553, 19.106], [8.32, 3.031, 14.311], [2.554, 8.05, 15.638], [8.381, 8.417, 14.816]]}, "structure_after_r2SCAN": {"cell_angstrom": [10.5, 10.5, 30.0], "elements": "O O Si O O Si O O O O Si Si O Si O O Si Si Si O Si O O O Si Si O O O O Si Si O O O O Si O O O O O Si O Si Si O Si O O O O Si O O O O O O O O Si O Si Si Si O O Si O O O O O Hf O O O O O O Hf Hf Hf Hf O Hf Hf O O O O O O O Hf O Hf O O O O O O Hf O Hf Hf O O Hf O Hf O O O O O Hf Hf Hf O O Hf O O O Hf O O O Hf Hf O O Hf O O O O Hf Hf O O O O O O Ta O Ta O O O Ta O O O Ta O O O O Ta O O O Ta Ta Ta O O", "tags": "1001110011011110011100101001010001101000000101000011000101100111111101012112212121111221111122222121122112221122212211111111222211122122121122221111111111111111111111111111", "positions_angstrom": [[9.635, 7.361, 11.934], [4.109, 6.675, 7.513], [1.584, 4.051, 8.037], [9.265, 9.847, 12.286], [7.863, 5.709, 10.797], [0.831, 3.757, 10.972], [2.352, 7.379, 5.76], [8.678, 5.124, 7.654], [3.779, 2.349, 10.147], [8.525, 3.474, 9.67], [1.629, 8.667, 6.481], [9.074, 5.858, 11.851], [1.339, 8.737, 12.61], [1.731, 9.139, 9.572], [6.561, 10.088, 12.287], [1.655, 8.47, 8.107], [7.398, 9.168, 8.57], [2.879, 8.362, 12.104], [7.918, 10.196, 11.401], [3.964, 4.209, 12.207], [3.836, 0.393, 6.338], [2.869, 3.189, 7.569], [3.381, 6.935, 12.624], [0.127, 3.354, 7.872], [4.463, 5.718, 12.659], [7.943, 5.652, 6.29], [7.91, 9.407, 5.47], [0.26, 9.077, 10.251], [6.96, 10.434, 7.649], [2.764, 8.277, 10.483], [5.672, 6.67, 7.933], [6.789, 10.482, 6.029], [5.194, 10.15, 5.788], [2.218, 0.19, 9.668], [3.908, 9.56, 12.574], [5.534, 3.272, 6.695], [10.411, 8.75, 11.795], [0.074, 8.82, 5.993], [6.182, 8.06, 8.629], [6.534, 6.389, 6.602], [7.602, 4.289, 5.417], [2.514, 9.981, 6.086], [3.943, 3.288, 6.339], [4.826, -0.013, 10.312], [9.007, 8.393, 6.195], [5.033, 0.058, 11.93], [3.984, 0.674, 7.944], [2.973, 6.073, 6.507], [8.116, 2.613, 7.32], [3.692, 1.853, 5.585], [-0.007, 2.367, 10.735], [1.682, 4.215, 9.673], [9.042, 3.619, 8.168], [3.614, 4.779, 5.685], [7.008, 1.477, 5.384], [5.49, 6.141, 11.473], [8.846, 6.849, 5.643], [1.611, 3.422, 12.328], [10.308, 4.964, 11.334], [8.65, 8.45, 7.794], [5.913, 5.393, 8.901], [3.699, 0.85, 9.505], [8.072, 1.145, 10.737], [8.888, 2.499, 10.898], [4.651, 2.963, 11.412], [6.355, 5.204, 10.471], [0.237, 10.241, 14.874], [6.028, 3.635, 10.829], [7.038, 2.917, 6.154], [7.824, 9.268, 10.104], [1.665, 5.462, 7.259], [4.89, 1.632, 12.337], [0.353, 6.286, 24.426], [3.46, 3.895, 18.552], [2.835, 4.538, 20.308], [7.993, 8.027, 22.418], [5.272, 1.032, 22.613], [3.749, 1.145, 18.65], [8.037, 2.775, 24.372], [6.654, 4.358, 18.486], [0.347, 2.786, 24.432], [2.621, 1.222, 20.315], [7.583, 7.927, 20.312], [8.54, 6.502, 15.17], [2.713, 7.872, 20.27], [0.346, 9.789, 24.433], [6.745, 4.526, 23.999], [5.099, 9.937, 18.927], [9.068, 9.744, 20.638], [6.398, 3.312, 14.257], [6.307, 1.086, 18.684], [6.744, 6.195, 20.576], [7.993, 4.524, 22.414], [8.037, 9.772, 24.378], [5.272, 4.532, 22.609], [1.495, 8.037, 24.004], [0.022, 1.034, 22.616], [-0.075, 2.638, 19.095], [2.743, 8.043, 22.417], [4.01, 2.799, 20.773], [9.122, 2.747, 20.768], [7.993, 1.024, 22.42], [5.272, 8.035, 22.611], [9.674, 4.651, 18.912], [2.912, 2.55, 16.801], [0.02, 8.036, 22.617], [4.157, 2.782, 22.899], [6.743, 8.027, 24.002], [9.082, 1.075, 18.817], [6.491, 9.792, 20.465], [1.493, 1.036, 24.007], [8.042, 6.271, 24.373], [9.408, 2.781, 22.901], [1.45, 2.992, 20.335], [5.596, 2.78, 24.426], [2.788, 9.788, 24.377], [10.224, 3.327, 14.599], [1.416, 6.03, 20.349], [7.775, 4.558, 20.201], [7.657, 1.082, 20.311], [5.843, 4.61, 15.706], [1.933, 4.352, 16.235], [6.626, 2.845, 20.52], [5.337, 2.913, 18.848], [2.744, 4.535, 22.413], [2.794, 6.287, 24.368], [2.791, 2.79, 24.375], [9.41, 6.281, 22.9], [9.101, 7.9, 18.736], [2.994, 0.551, 16.151], [9.219, 6.361, 20.788], [9.406, 9.784, 22.904], [6.742, 1.027, 24.004], [1.208, 6.473, 17.797], [5.6, 6.28, 24.423], [4.16, 6.283, 22.895], [6.26, 8.025, 18.708], [0.022, 4.531, 22.615], [4.971, 3.102, 16.72], [0.846, 0.531, 19.737], [1.498, 4.534, 24.002], [4.156, 9.784, 22.902], [5.595, 9.78, 24.43], [2.743, 1.041, 22.42], [1.754, 5.652, 14.143], [3.891, 6.228, 16.584], [3.664, 9.823, 20.633], [3.734, 8.197, 18.6], [8.912, 10.117, 15.27], [5.054, 5.588, 14.143], [-0.064, 6.487, 19.218], [3.883, 6.271, 20.754], [8.996, 9.895, 17.055], [1.09, 2.246, 17.579], [1.487, 3.776, 14.188], [7.975, 4.536, 15.699], [2.767, 2.583, 14.745], [0.986, 9.529, 17.54], [1.884, 6.246, 16.006], [0.783, 8.351, 19.796], [8.496, 3.058, 12.356], [8.591, 5.519, 13.387], [8.243, 1.342, 14.794], [1.775, 9.757, 15.92], [10.363, 6.619, 15.693], [6.613, 6.631, 16.236], [5.165, 9.328, 16.777], [5.187, 7.563, 17.191], [10.069, 9.786, 18.899], [8.252, 3.19, 14.23], [2.44, 8.097, 15.458], [8.25, 8.48, 14.698]]}, "run_times": ["melt and quench of 2 cells with the learned potential PET-MAD, 64 runs (172 atoms): 2,169 to 5,211 s each on 4 vCPUs (AMD EPYC, Intel Xeon).", "r²SCAN relaxation, 128 runs (172 atoms): 123 to 933 s each on 16 vCPUs (AMD EPYC, Intel Xeon).", "HSE06 single point, 4 runs (172 atoms): 501 to 856 s each on 16 vCPUs (AMD EPYC, Intel Xeon)."]}